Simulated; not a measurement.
{"formula": "PaHSeI", "space_group": "R3m", "property": "optical response and colour of a metal", "method": {"name": "r²SCAN+rVV10", "program": "dft", "known_error": "In our tests on 21 metals, its reflectance near 633 nm missed the measured one by 4 percentage points in the median, but by 19 to 28 in copper, TiN and AuAl₂, and in an earlier test by 38 in VN."}, "notes": ["The spectrum is that of independent particles, without local fields or spin–orbit coupling. The free electrons' damping isn't calculated, but taken as 0.1 eV. The transitions between bands are smeared by 0.1 eV, and their lifetimes, which would smooth peaks and dips, are left out.", "A reflectance is a flat surface's at normal incidence, and the colour is that of its mirror reflection in daylight. They and ε are means over polarisations. The film is free-standing and has that mean ε, and the sunlight is AM1.5G. The sphere is far smaller than the wavelength, and a value for a range is a mean over photon energy.", "These are the figures of the magnetic order that is given, and can change much with that order. The plasma energy and colour can be far off if the moments are false. Correlation, which makes the electrons of a narrow f band heavier, is left out, so the real plasma energies are probably lower. Local fields would change ε most for light polarised perpendicular to its layers. r²SCAN+rVV10 misplaces the f levels of Pa, so the transitions from or to them are unreliable.", "The lowest plasmon is taken as the first energy at which ε₁ rises through zero with an ε₂ under 2, or under 5 if that zero is sharp. The strongest peak of energy loss can lie far higher. Over 8 eV ε₁ often grazes zero, so the plasmon can be many eV wide, and another zero could have counted. Its energy hasn't been tested against measurement.", "The remaining notes are on the crystal's structure and ground state.", "Few compounds of Pa have been made, so a missing competing phase is likelier than usual.", "A partly filled 5f shell has several states in r²SCAN, and a calculation can end in one that is up to 0.1 eV per atom above the lowest, with another gap and another ranking of the magnetic orders.", "r²SCAN puts the filled 5f levels of protactinium too high and the empty ones too low, which can close a gap, and then makes its magnetic order unreliable.", "r²SCAN+rVV10 can give a metal moments that are too large, or that the real one lacks, and can choose the wrong order."], "caution": "The crystal's structure or ground state is in some doubt; see the notes after the results.", "structure": {"cell": {"a": 3.983, "c": 21.541}, "sites": [["Pa", "3a", 0, 0, 0], ["H", "3a", 0, 0, 0.341], ["Se", "3a", 0, 0, 0.588], ["I", "3a", 0, 0, 0.7703]], "relaxed_in": "r²SCAN+rVV10", "starting_structure": "a calculated one from the Alexandria database"}, "values": {"unscreened_plasma_energy_of_free_electrons_eV": 0.7, "least_unscreened_plasma_energy_over_polarisations_eV": 0.41, "polarisation_of_plasmon_and_onset": "across c", "lowest_plasmon_eV": 17.65, "interband_onset_eV": null, "reflectance_percent": {"450 nm": 30, "550 nm": 25, "633 nm": 22, "650 nm": 22}, "permittivity_at_633_nm": {"ε1": 7.8, "ε2": 0.18}, "interband_ε2": {"0.5 eV": 5.4, "0.75 eV": 2.7, "1 eV": 2.1, "1.25 eV": 1.4, "1.5 eV": 0.78, "2 eV": 0.2, "3 eV": 4.3, "5 eV": 4.7}, "colour_CIELAB": {"L*": 57, "a*": 0, "b*": -8, "C*": 8}, "sunlight_absorbed_by_an_opaque_piece_percent": 77, "daylight_through_a_10_nm_film_percent": 81, "width_of_hyperbolic_range_eV": 0.0, "absorption_of_a_small_sphere_in_water_um2_per_um3": {"400 to 700 nm": 1.9, "700 to 1350 nm": 1.7}, "mean_interband_ε2_from_800_to_2500_nm": 2.2}, "ground_state": {"method": "r²SCAN+rVV10", "program": "dft", "energy_above_hull_meV_per_atom": 0, "magnetic_order": "ferromagnetic", "kind_of_order_is_decided_in_this_method": false}, "notes_on_the_results": {"notes": ["The free electrons' plasma energy is 0.70 eV (0.8 across c and 0.4 along c). The plasmon is given for light polarised across c, where the crystal conducts best. That polarisation's ε₁ first rises through zero at 0.16 eV, but with an ε₂ of 15 that is too damped to count as a plasmon. The lowest zero that is sharp, or has little loss, is the plasmon at 17.65 eV.", "Up to 8 eV, the mean ε₂ of the transitions between bands has local peaks of 7.9 at 3.6 eV and 11 at 7.2 eV. For light polarised across c, the ε₂ of the transitions between bands is already over 1 at 0.3 eV, the lowest energy that is looked at, so no onset is given. But it falls under 1 higher up. Counting only energies below 5 eV, it stays there longest from 1.53 eV, and that stretch ends at 2.62 eV. A clear window, in which it stays under 1 just above the plasmon, is looked for only where the plasmon lies under 5 eV.", "Between 0.5 and 5 eV, a small sphere of it in water absorbs with its most prominent peak at 0.67 eV, where its cross-section for each volume is 2.9 μm² per μm³ and ε is 4.4 + 5.2i for the polarisation that absorbs most. By 5 eV that cross-section has risen further, to 24. The sphere's plasmon needs ε₁ near −3.5 and a small ε₂.", "From 7.26 eV to 7.44 eV, ε₁ is negative for one polarisation and positive for another. But to count as hyperbolic it has to be larger in size than ε₂ in both, and no such range is 0.05 eV wide. Within that stretch it comes nearest at 7.31 eV, where ε is 0.67 + 9.0i across c and −1.1 + 14i along c.", "The remaining notes are on the crystal's structure and ground state.", "The ground state's moments on protactinium are the spins alone, without the orbital moments that spin–orbit coupling brings. The real moments on protactinium, and their order, may be quite different, or they may vanish.", "The magnetic order is undecided, since the lowest states are too close to rank with confidence.", "Spin–orbit coupling takes the ground state's density of states at the Fermi level from 0.47 to 0.60 per eV per atom."]}, "run_times": {"this_property": ["r²SCAN+rVV10 single point with independent-particle optics (4 atoms, 3,136 k-points, 41 empty bands, k·p interpolation between the k-points, spin-polarised): 3.8 min on 16 vCPUs (AMD EPYC)."]}}